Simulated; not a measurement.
{"material": "perovskite LaScO₃, as a (001) film at −3% biaxial strain", "wanted": "its permittivity, soft modes and gap, as a capacitor's dielectric", "series": ["perovskite LaMO₃, as a (001) film at −3% biaxial strain: M changes", "perovskite LaScO₃, as a (001) film under biaxial strain: the strain changes", "perovskite AScO₃, as a (001) film at −3% biaxial strain: A changes"], "method": "Plane-wave PAW DFT in VASP 6.6.1 (a patched build, r10), at 0 K and without spin, in a neutral periodic cell, La₄Sc₄O₁₂. It has a cutoff of 600 eV, mostly the GW potentials, a correction for Pulay stress, and 16 k-points, moved a quarter of a step off Γ. The learned potential PET-MAD searched for distortions from 34 shaken starts, in 2 orientations, and PBEsol relaxed its lowest minimum. Each functional relaxed the atoms and the lattice itself, and went on downhill wherever a vibration at Γ was unstable, alone or with a strain, whose stiffness was taken from the learned potential. So only distortions with this cell's period were tried. The film is a bulk cell with no surfaces, which can stretch and shear out of its plane. Its strain is counted from the stress-free cell's lattice in the same functional, made cubic at its own volume, and is positive in tension. Force constants are by central differences: along all 57 directions in PBEsol, and along the soft and polar ones (10 in r²SCAN+rVV10 and 9 in the LDA) in the others, with PBEsol's between the rest. Optical permittivities and Born charges are by perturbation theory, which VASP doesn't have for meta-GGAs. So each permittivity that is labelled r²SCAN+rVV10 has that functional's structure and forces, but PBEsol's optical part and Born charges on that structure. For fields of 1 MV/cm, the atoms are relaxed at fixed strain under the field's forces on their zero-field Born charges, with the symmetry that the field leaves. Gaps are on a finer mesh through Γ. A hybrid's is for the r²SCAN+rVV10 structure, as PBEsol's gap there plus the hybrid's change from it on a coarse mesh. The dielectric-dependent hybrid is PBE0 with its share of exact exchange set to 1 over PBEsol's mean optical permittivity there.", "definitions": "Permittivities are relative and at fixed strain, for one domain with classical ions at 0 K, and have no part from moving walls, hopping defects or carriers. a, b and c are the conventional axes of the ideal perovskite structure, as this cell deforms them. Where it shears them, values along a, b and c are along the three perpendicular directions that lie nearest to them. A mean is a third of the trace. A numerical range is for every force constant being 0.1 eV/Å² stiffer or softer, and a permittivity is given as over a value where a direction that carries a dipole is too flat to resolve. The permittivity between two fields is the change in electric displacement over the change in field, each applied to the relaxed cell. An axis's soft mode is the lowest transverse vibration that gives at least a tenth of the ions' permittivity along it, or else the one that gives most. Where several give about a tenth, a slight change in the forces can change which that is. Even with no strain, a film's plane can split equal vibrations, and so their share. A negative frequency is an imaginary one. A polar distortion is one that allows a polarisation which the ions on their ideal sites wouldn't, and may be only a dopant's off-centring. Shifts are from the nearest ideal sites, less the anions' mean shift. Their polarisation has no part from the electrons, and includes that of the atoms that move around a dopant or vacancy, which isn't ferroelectricity. Space groups hold within 0.012 Å, and coordinations are Hoppe's effective ones. A cell's framework is the bonds of the cations on Sc's sites, up to 1.3 times each one's mean length. The cell counts as its phase while it keeps most of the ideal framework's bonds, gains few others, and keeps roughly its shape, so it may be tilted, distorted, or rebuilt around a dopant.", "known_errors": ["Against measurements, where the first method is judged by marks that were set beforehand. In these checks alone, a cell with any polar distortion counts as having a 1/ε of 0, since none of the measured crystals is ferroelectric.", "1/ε of zirconates, hafnates, scandates and like perovskites at room temperature, in r²SCAN+rVV10, PBEsol and the LDA: 22 values are off by a mean 10%, 13% and 11%, or with signs −2.5%, −8% and −2.3% (mark 20%). That passes.", "1/ε between undoped oxides or their axes, in r²SCAN+rVV10, PBEsol and the LDA: 20 changes are off by 23%, 24% and 26% of their mean size (mark 50%); the sign is right in 20, 20 and 20 of 20 (mark 80%). That passes. Scored again afterwards, with each polar cell's own permittivity: 20 changes are off by 24%, 26% and 26% of their mean size; the sign is right in 20, 19 and 20 of 20.", "Anatase's soft mode under strain, with no measurement on strained rutile, in r²SCAN+rVV10, PBEsol and the LDA: 3 changes are off by 113%, 121% and 62% of their mean size (mark 50%); the sign is right in 3, 3 and 3 of 3 (mark 100%). That misses.", "The permittivity in a field has no check against measurements for such oxides.", "Undoped oxides' soft modes at room temperature, in r²SCAN+rVV10, PBEsol and the LDA: 11 values are off by a mean 17%, 27% and 15%, or with signs −14%, −27% and −9% (mark 15%). That misses.", "Lattice constants from rutile to RuO₂, IrO₂ and SnO₂, in r²SCAN+rVV10, PBEsol and the LDA: 6 changes are off by 10%, 17% and 16% of their mean size (mark 20%); the sign is right in 6, 6 and 6 of 6 (mark 100%). That passes.", "Undoped oxides' lattice constants at room temperature, in r²SCAN+rVV10, PBEsol and the LDA: 12 values are off by a mean 0.2%, 0.3% and 1.2%, or with signs −0.2%, −0.3% and −1.2% (mark 0.5%). That passes.", "Undoped oxides' optical permittivity, which for the first method is PBEsol's on its structure, in r²SCAN+rVV10, PBEsol and the LDA: 7 values are off by a mean 15%, 16% and 15%, or with signs 15%, 16% and 15% (mark 10%). That misses.", "Undoped oxides' gaps, mostly optical ones, in HSE06, the dielectric-dependent hybrid, r²SCAN+rVV10, PBEsol and the LDA: 18 values are off by a mean 8%, 6%, 29%, 42% and 40%, or with signs −2.6%, 3.0%, −29%, −42% and −40% (mark 10%); 11 changes are off by 38%, 20%, 38%, 48% and 43% of their mean size (mark 50%); the sign is right in 10, 11, 10, 9 and 10 of 11 (mark 80%). That passes.", "A ferroelectric cell's permittivity is that of one frozen domain. So a dopant or strain that makes it more polar can lower it here, and yet raise it at room temperature, by bringing the Curie point nearer. No such permittivity has a check against measurements.", "A finer k-mesh moved a soft mode's force constant by up to 0.1 eV/Å² in rutile, anatase and SrTiO₃, which is about 3% of a permittivity of 100, and 30% of one of 1,000. Equivalent axes can differ by as much. Four cases were repeated whole on finer meshes, which moved their gaps by under 1%.", "In the first 63 repeats in Quantum ESPRESSO, with other potentials, PBEsol's 1/ε differed by a median 3%. Soft crystals differed more: KTaO₃'s permittivity was about 330 here and 2,500 there, and BaO's 109 and 75.", "The learned potential slightly favours polar forms. Of the first 135 cells that were searched again from another seed, two ended lower, by 1 and 4 meV per formula unit. "], "static_permittivity_normal_to_the_film": {"r²SCAN+rVV10": 34.1, "PBEsol": 36.9, "LDA": 34.7}, "static_permittivity_along_a_b_c": {"r²SCAN+rVV10": [23.5, 25.3, 34.1], "PBEsol": [24.4, 27.7, 36.9], "LDA": [23.3, 26.5, 34.7]}, "mean_static_permittivity": {"r²SCAN+rVV10": 27.6, "PBEsol": 29.6, "LDA": 28.2}, "optical_permittivity_along_a_b_c": {"PBEsol on the r²SCAN+rVV10 structure": [5.17, 5.03, 5.16], "PBEsol": [5.17, 5.01, 5.16], "LDA": [5.19, 5.04, 5.19]}, "normal to the film": {"static_permittivity's_numerical_range": {"r²SCAN+rVV10": [33.5, 34.9], "PBEsol": [36.0, 37.8], "LDA": [34.0, 35.4]}, "permittivity_between_fields_of_±1_MV_per_cm": {"r²SCAN+rVV10": 34.0, "PBEsol": 37.0, "LDA": 34.8}, "polarisation_gained_in_each_field_uC_per_cm2": {"r²SCAN+rVV10": [2.92, 2.92], "PBEsol": [3.19, 3.19], "LDA": [2.99, 2.99]}, "energy_stored_in_each_field_J_per_cm3": {"r²SCAN+rVV10": [1.46, 1.46], "PBEsol": [1.59, 1.59], "LDA": [1.51, 1.51]}}, "soft_mode_along_a_b_c_per_cm": {"r²SCAN+rVV10": [184, 151, 101], "PBEsol": [172, 142, 98], "LDA": [180, 149, 103]}, "its_share_of_the_ions'_permittivity": {"r²SCAN+rVV10": [0.47, 0.45, 0.1], "PBEsol": [0.11, 0.46, 0.11], "LDA": [0.13, 0.45, 0.1]}, "the_cell's_lowest_and_highest_optical_vibration_per_cm": {"PBEsol": [90, 704]}, "gap_eV": {"r²SCAN+rVV10": 4.49, "PBEsol": 3.89, "LDA": 3.86, "HSE06": 5.84, "dielectric-dependent hybrid": 6.02}, "dielectric-dependent_hybrid's_share_of_exact_exchange": 0.195, "space_group": {"r²SCAN+rVV10": "P2_1/m", "PBEsol": "P2_1/m", "LDA": "P2_1/m"}, "a_b_c_A": {"r²SCAN+rVV10": [3.92, 3.92, 4.151], "PBEsol": [3.906, 3.906, 4.139], "LDA": [3.873, 3.873, 4.104]}, "angles_deg": {"r²SCAN+rVV10": [90.0, 89.2, 90.0], "PBEsol": [90.0, 89.0, 90.0], "LDA": [90.0, 89.1, 90.0]}, "volume_per_formula_unit_A3": {"r²SCAN+rVV10": 63.78, "PBEsol": 63.15, "LDA": 61.56}, "mean_polar_shift_of_Sc_along_a_b_c_A": {"r²SCAN+rVV10": [0.0, 0.0, 0.0], "PBEsol": [0.0, 0.0, 0.0], "LDA": [0.0, 0.0, 0.0]}, "mean_angle_at_the_anions_that_join_octahedra_deg": {"r²SCAN+rVV10": 148.8, "PBEsol": 148.0, "LDA": 148.5}, "as_a_film": {"normal_along_a_b_c": [-0.01, 0.0, 1.0], "mean_stress_in_the_plane_GPa": {"r²SCAN+rVV10": -9.8, "PBEsol": -9.4, "LDA": -10.0}, "energy_over_the_stress-free_cell_meV_per_formula_unit": {"r²SCAN+rVV10": 117.8, "PBEsol": 110.1, "LDA": 113.9}}, "what_explains_them_in_r²SCAN+rVV10": {"by_element": {"La": {"mean_bond_A": 2.498, "shortest_bond_A": 2.347, "coordination": 6.7, "largest_shift_A": 0.26, "mean_PBEsol_born_charge_along_a_b_c_e": [4.28, 3.98, 4.4]}, "Sc": {"mean_bond_A": 2.07, "shortest_bond_A": 2.037, "coordination": 5.9, "largest_shift_A": 0.0, "mean_PBEsol_born_charge_along_a_b_c_e": [4.18, 4.12, 3.89]}, "O": {"largest_shift_A": 0.6, "mean_PBEsol_born_charge_along_a_b_c_e": [-2.82, -2.7, -2.76]}}, "framework's_bonds": {"ideal": 24, "lost": 0, "new": 0}, "valence_edge": {"over_the_mean_potential_at_the_oxygen_cores_eV": 121.6, "elements'_shares": {"O": 0.96}}, "conduction_edge": {"over_the_mean_potential_at_the_oxygen_cores_eV": 126.09, "elements'_shares": {"Sc": 0.58, "La": 0.37, "O": 0.05}}}, "changes": {"from": "perovskite LaScO₃, as a (001) film at 0% biaxial strain", "1000 over the static permittivity normal to the film": {"r²SCAN+rVV10": -4.4, "PBEsol": -5.1, "LDA": -5.2, "methods_agree_on_the_sign": "yes"}, "1000 over the mean static permittivity": {"r²SCAN+rVV10": 2.6, "PBEsol": 2.1, "LDA": 2.1, "methods_agree_on_the_sign": "yes"}, "the permittivity between fields of ±1 MV/cm normal to the film": {"r²SCAN+rVV10": 4.5, "PBEsol": 5.8, "LDA": 5.3, "methods_agree_on_the_sign": "yes"}, "the gap, in eV": {"r²SCAN+rVV10": -0.02, "PBEsol": -0.04, "LDA": -0.03, "HSE06": -0.03, "dielectric-dependent hybrid": -0.05, "methods_agree_on_the_sign": "too close to tell"}}, "r²SCAN+rVV10_structure": {"cell_A": [[3.982, 0.0, 4.15], [-3.859, 0.0, 4.15], [0.0, -7.84, 0.0]], "fractional_positions": {"La": "0.9596 0.0117 0.5000; 0.0404 0.9883 0.0000; 0.4547 0.4948 0.5000; 0.5453 0.5052 0.0000", "Sc": "0.0000 0.5000 0.7500; 0.0000 0.5000 0.2500; 0.5000 0.0000 0.7500; 0.5000 0.0000 0.2500", "O": "0.0259 0.5992 0.5000; 0.9741 0.4008 0.0000; 0.2048 0.2049 0.6944; 0.5365 0.8993 0.5000; 0.2048 0.2049 0.3056; 0.4635 0.1007 0.0000; 0.2940 0.7068 0.7970; 0.2940 0.7068 0.2030; 0.7060 0.2932 0.7030; 0.7952 0.7951 0.8056; 0.7060 0.2932 0.2970; 0.7952 0.7951 0.1944"}}, "run_times": ["a search with the learned potential PET-MAD, 2 runs (20 atoms): 52 to 70 s each on 16 vCPUs (AMD EPYC).", "PBEsol relaxation in VASP, 4 runs (20 atoms): 151 to 726 s each on 16 vCPUs (AMD EPYC, Intel Xeon).", "PBEsol forces on displaced atoms in VASP, 5 runs (20 atoms): 819 to 1,097 s each on 16 vCPUs (AMD EPYC, Intel Xeon).", "r²SCAN+rVV10 relaxation in VASP, 2 runs (20 atoms): 643 to 651 s each on 16 vCPUs (AMD EPYC, Intel Xeon).", "PBEsol permittivity and Born charges by perturbation theory in VASP, 3 runs (20 atoms): 738 to 2,696 s each on 16 vCPUs (AMD EPYC).", "r²SCAN+rVV10 forces on displaced atoms in VASP, 5 runs (20 atoms): 954 to 1,093 s each on 16 vCPUs (AMD EPYC, Intel Xeon).", "r²SCAN+rVV10 relaxation under constant forces in VASP (20 atoms): 1,057 s on 16 vCPUs (AMD EPYC).", "r²SCAN+rVV10 levels on a fine mesh in VASP (20 atoms): 478 s on 16 vCPUs (AMD EPYC).", "PBEsol relaxation under constant forces in VASP (20 atoms): 210 s on 16 vCPUs (Intel Xeon).", "PBEsol levels on a fine mesh in VASP, 3 runs (20 atoms): 169 to 268 s each on 16 vCPUs (AMD EPYC).", "LDA relaxation in VASP, 2 runs (20 atoms): 174 to 294 s each on 16 vCPUs (AMD EPYC).", "LDA forces on displaced atoms in VASP, 2 runs (20 atoms): 513 to 594 s each on 16 vCPUs (AMD EPYC).", "LDA permittivity and Born charges by perturbation theory in VASP (20 atoms): 984 s on 16 vCPUs (Intel Xeon).", "LDA relaxation under constant forces in VASP (20 atoms): 137 s on 16 vCPUs (Intel Xeon).", "LDA levels on a fine mesh in VASP (20 atoms): 172 s on 16 vCPUs (Intel Xeon).", "HSE06 single point in VASP, 2 runs (20 atoms): 379 to 483 s each on 32 vCPUs (AMD EPYC, Intel Xeon).", "dielectric-dependent hybrid single point in VASP (20 atoms): 329 s on 32 vCPUs (AMD EPYC)."]}